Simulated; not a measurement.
{"material": "amorphous Al₅₇Si₂₃Y₂₀ oxide", "family": "amorphous high-κ oxides", "design": {"base": "Al", "second": "Y", "second_percent": 20, "third": "Si", "third_percent": 23, "fourth": null, "fourth_percent": 0, "nitrogen": 0}, "nominal_atomic_percent": {"Al": 21.8, "O": 61.76, "Si": 8.8, "Y": 7.65}, "method": "One cell of this glass, which learned potentials quenched from the melt and DFT then relaxed. One cell's values scatter about the glass's. Springs kept the hot anions from pairing. So fast a quench leaves more disorder than a real glass has, and the composition may really crystallise or unmix. VASP then calculated the cells in r²SCAN+rVV10 at one k-point, without spin. A cell counts as relaxed if no force is over 0.15 eV/Å. A learned potential proposes how the ions follow a strain or a field, and directions in which it slides are pinned. That can leave one cell's modulus a fifth too high. The moduli are Voigt's averages, an upper bound. Neighbours are counted within 1.32 times the cation's usual distance to its three nearest anions, and their means are over the cations. The mean bond length averages each kind of bond's median. The formation energy is from the elements' crystals and molecules, whose runs had their own cutoff and k-meshes, with no correction. The electrons' responses are plain r²SCAN's. The spectrum is of independent electrons on a finer mesh, with the empty bands raised by HSE06's shift. Tauc's line is fitted where α is 30,000 to 200,000 per cm, and no gap is given where it ends well below the cells' lowest transitions. The index is at 633 nm, from ε∞ in a finite field, with that spectrum's dispersion.", "check_against_measurements": {"summary": "Against measurements on dense films and bulk glasses of oxides and oxynitrides, this method's mean error, and its root-mean-square error in a change, were: density 1% low and 5% (45 cases); Young's modulus 18% low and 21% (29 cases); index 1% high and 3% (34 cases); dielectric constant κ 3% low and 37% (76 cases); Tauc gap 13% low and 23% (31 cases, and 1 with no value). Over amorphous materials of all sorts, they were 1% high and 2% for 50 bond lengths, and 1% high and 13% for 53 coordination numbers. No formation energy or thermal conductivity was compared.", "properties": {"density": {"bar": "met", "least_change_taken_as_resolved": "12%"}, "Young's modulus": {"bar": "missed, with an error in a change of 21% (23% among films), against a bar of 11% and 64% for predicting no change", "least_change_taken_as_resolved": "26%"}, "refractive index": {"bar": "missed, with an error in a change of 4.1% among films, against a bar of 3.5% and 19% for predicting no change", "least_change_taken_as_resolved": "7%"}, "dielectric constant κ": {"bar": "missed, with an error in a change of 37% (45% among films), against a bar of 15% and 90% for predicting no change", "least_change_taken_as_resolved": "57%"}, "Tauc gap": {"bar": "missed, with an error in a change of 23%, against a bar of 9% and 39% for predicting no change", "least_change_taken_as_resolved": "26%"}, "mean bond length": {"bar": "missed, with an error in a change of 2.7% among films, against a bar of 2% and 22% for predicting no change", "least_change_taken_as_resolved": "4%"}, "mean coordination number": {"bar": "missed, with an error in a change of 13% (15% among films), against a bar of 10% and 69% for predicting no change", "least_change_taken_as_resolved": "17%"}}}, "atoms_in_the_cell": {"Al": 22, "O": 63, "Si": 9, "Y": 8}, "density_g_per_cm3": 3.438, "youngs_modulus_gpa": 101.458, "mean_coordination": 4.821, "mean_bond_length_angstrom": 1.924, "formation_energy_ev_per_atom": -3.3, "bulk_modulus_gpa": 91.581, "shear_modulus_gpa": 38.567, "failures": [], "structure_from_the_learned_potential": {"cubic_cell_side_angstrom": 10.75, "positions_angstrom": {"Al": [[3.417, 1.905, 2.88], [8.515, 10.618, 1.978], [7.039, 4.356, 0.594], [5.62, 8.636, 5.454], [9.78, 0.657, 10.046], [4.319, 6.039, 0.634], [5.928, 5.522, 5.502], [2.086, 10.447, 7.145], [2.221, 2.55, 7.798], [1.498, 4.317, 1.998], [9.844, 5.507, 0.234], [8.259, 7.966, 4.954], [4.237, 1.725, 5.861], [0.334, 8.089, 6.42], [6.268, 9.489, 2.928], [4.716, 9.485, 8.657], [9.363, 10.096, 7.273], [9.76, 5.392, 4.313], [2.165, 7.931, 9.139], [8.472, 5.889, 8.801], [10.107, 8.194, 9.491], [0.306, 1.004, 2.238]], "O": [[3.897, 2.373, 9.571], [0.693, 5.228, 3.661], [9.121, 1.611, 2.615], [3.024, 5.734, 4.668], [10.266, 10.119, 2.399], [1.419, 9.312, 5.964], [0.497, 7.632, 8.125], [5.109, 5.473, 7.123], [3.119, 0.416, 5.914], [9.822, 1.927, 8.853], [3.583, 3.022, 6.823], [5.796, 1.684, 6.792], [10.573, 0.522, 6.719], [2.954, 9.274, 8.224], [4.283, 7.65, 6.123], [2.304, 3.313, 0.699], [1.614, 7.776, 3.587], [9.264, 6.99, 3.933], [0.627, 5.594, 1.101], [6.991, 4.071, 5.561], [7.78, 8.96, 1.98], [0.344, 2.951, 2.344], [8.911, 2.608, 6.477], [6.587, 3.157, 1.847], [4.124, 9.941, 10.357], [2.886, 3.576, 3.206], [5.496, 9.783, 6.875], [0.693, 3.022, 6.971], [10.135, 5.362, 9.19], [9.502, 5.133, 6.077], [7.897, 0.152, 7.076], [9.598, 7.406, 0.374], [8.33, 0.44, 0.283], [8.911, 3.991, 3.638], [5.932, 0.138, 8.978], [4.146, 4.88, 10.083], [0.405, 0.89, 0.431], [2.847, 6.55, 8.163], [7.98, 5.61, 10.444], [2.003, 3.914, 8.928], [7.683, 4.646, 7.874], [9.821, 9.91, 8.997], [4.146, 1.335, 1.417], [8.465, 7.625, 8.832], [6.567, 3.209, 10.046], [1.933, 0.901, 3.032], [3.454, 7.491, 0.027], [3.372, 5.649, 2.069], [5.274, 4.866, 3.988], [2.646, 9.408, 1.715], [4.666, 1.876, 4.176], [1.011, 8.529, 10.331], [5.186, 7.751, 8.665], [6.007, 5.9, 0.997], [9.031, 4.008, 1.037], [1.968, 0.941, 8.415], [0.868, 6.562, 5.796], [6.782, 0.443, 2.555], [6.791, 7.048, 5.506], [7.153, 9.264, 4.553], [9.421, 8.638, 6.219], [5.34, 8.666, 1.484], [4.776, 9.295, 3.999]], "Si": [[6.386, 0.291, 7.42], [10.197, 1.996, 7.297], [1.599, 6.392, 4.37], [3.878, 8.88, 0.827], [3.772, 4.931, 3.477], [8.319, 4.098, 6.488], [4.342, 6.884, 7.538], [9.487, 3.185, 2.355], [3.085, 3.685, 10.118]], "Y": [[2.551, 0.779, 10.691], [0.862, 5.281, 7.661], [2.663, 9.741, 4.102], [5.478, 3.558, 8.254], [6.13, 1.355, 0.41], [0.487, 8.155, 1.681], [7.28, 7.675, 0.311], [6.808, 2.442, 3.747]]}}, "structure_relaxed_by_dft": {"cubic_cell_side_angstrom": 10.741, "positions_angstrom": {"Al": [[3.401, 1.912, 2.871], [8.501, 10.613, 1.98], [7.036, 4.357, 0.591], [5.618, 8.621, 5.449], [9.768, 0.667, 10.037], [4.321, 6.039, 0.634], [5.927, 5.516, 5.497], [2.079, 10.439, 7.139], [2.228, 2.547, 7.798], [1.487, 4.316, 2.005], [9.832, 5.509, 0.236], [8.262, 7.963, 4.947], [4.229, 1.731, 5.845], [0.335, 8.078, 6.41], [6.264, 9.473, 2.928], [4.717, 9.475, 8.652], [9.355, 10.075, 7.278], [9.755, 5.387, 4.306], [2.159, 7.927, 9.125], [8.47, 5.886, 8.781], [10.1, 8.188, 9.487], [0.301, 1.01, 2.236]], "O": [[3.881, 2.366, 9.558], [0.701, 5.214, 3.661], [9.105, 1.606, 2.612], [3.035, 5.729, 4.672], [10.252, 10.115, 2.396], [1.424, 9.298, 5.958], [0.499, 7.64, 8.117], [5.114, 5.46, 7.119], [3.116, 0.419, 5.912], [9.796, 1.935, 8.842], [3.586, 3.022, 6.82], [5.795, 1.676, 6.755], [10.566, 0.507, 6.724], [2.953, 9.273, 8.226], [4.287, 7.636, 6.122], [2.301, 3.322, 0.712], [1.625, 7.767, 3.581], [9.275, 6.994, 3.925], [0.616, 5.596, 1.114], [6.977, 4.056, 5.56], [7.773, 8.954, 1.971], [0.333, 2.948, 2.334], [8.909, 2.594, 6.453], [6.591, 3.157, 1.844], [4.142, 9.932, 10.355], [2.876, 3.582, 3.202], [5.495, 9.761, 6.875], [0.699, 3.016, 6.968], [10.137, 5.379, 9.182], [9.494, 5.125, 6.069], [7.896, 0.147, 7.086], [9.587, 7.407, 0.374], [8.319, 0.448, 0.282], [8.9, 3.994, 3.634], [5.915, 0.16, 8.965], [4.152, 4.876, 10.08], [0.401, 0.894, 0.427], [2.845, 6.543, 8.16], [7.974, 5.609, 10.424], [1.999, 3.91, 8.929], [7.688, 4.623, 7.874], [9.812, 9.906, 9.002], [4.13, 1.339, 1.41], [8.457, 7.625, 8.82], [6.555, 3.206, 10.039], [1.921, 0.913, 3.039], [3.444, 7.483, 0.025], [3.376, 5.657, 2.07], [5.281, 4.853, 3.98], [2.638, 9.412, 1.708], [4.651, 1.877, 4.159], [1.011, 8.524, 10.327], [5.191, 7.738, 8.671], [6.01, 5.892, 0.998], [9.011, 4.016, 1.036], [1.953, 0.939, 8.412], [0.869, 6.554, 5.792], [6.768, 0.44, 2.558], [6.795, 7.037, 5.496], [7.15, 9.257, 4.551], [9.414, 8.626, 6.212], [5.328, 8.642, 1.497], [4.771, 9.277, 3.995]], "Si": [[6.379, 0.291, 7.405], [10.192, 1.99, 7.286], [1.606, 6.383, 4.37], [3.872, 8.869, 0.828], [3.776, 4.929, 3.472], [8.313, 4.081, 6.478], [4.345, 6.868, 7.54], [9.467, 3.182, 2.35], [3.083, 3.684, 10.119]], "Y": [[2.543, 0.759, 10.674], [0.868, 5.27, 7.653], [2.66, 9.738, 4.095], [5.48, 3.541, 8.243], [6.12, 1.353, 0.409], [0.477, 8.157, 1.69], [7.266, 7.671, 0.3], [6.79, 2.447, 3.75]]}}, "run_times": ["melt and quench on the learned potential PET-MAD-S 1.6 (with VASP's single points, to correct its pressure), 6 runs (102 atoms): 3,258 to 7,300 s each on 4 vCPUs (AMD EPYC, Intel Xeon).", "r²SCAN+rVV10 relaxation in VASP, 6 runs (102 atoms): 217 to 448 s each on 16 vCPUs (AMD EPYC, Intel Xeon).", "r²SCAN response to a field in VASP, 4 runs (102 atoms): 599 to 2,600 s each on 16 vCPUs (AMD EPYC, Intel Xeon).", "r²SCAN+rVV10 force constants in VASP, 4 runs (102 atoms): 363 to 792 s each on 16 vCPUs (AMD EPYC, Intel Xeon).", "r²SCAN+rVV10 elastic constants in VASP, 6 runs (102 atoms): 935 to 3,089 s each on 16 vCPUs (AMD EPYC, Intel Xeon).", "HSE06 levels in VASP, 4 runs (102 atoms): 188 to 317 s each on 16 vCPUs (AMD EPYC).", "r²SCAN optical spectrum in VASP, 4 runs (102 atoms): 356 to 811 s each on 16 vCPUs (AMD EPYC, Intel Xeon).", "r²SCAN response to a field in VASP (again, by damped steps, as the Born charges had missed their sum rule) (102 atoms): 2,146 s on 16 vCPUs (AMD EPYC)."]}